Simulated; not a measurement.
{"formula": "SrCO3", "space_group": "Pnma", "property": "a first look at the mean thermal expansion and, from orthorhombic up, each axis's", "method": {"name": "quasi-harmonic phonons in a learned potential, starting from the crystal as relaxed in r²SCAN", "program": "the learned potential PET-OMAD", "settings": {"potential": "PET-OMAD"}, "run_in": "PET-OMAD", "by_quantity": ["bulk modulus: PET-OMAD, Reuss's bound at 300 K, on a structure that the potential relaxed and DFT didn't", "Grüneisen parameter: PET-OMAD, quasi-harmonic to first order, on a structure that the potential relaxed and DFT didn't, at 300 K", "heat capacity: PET-OMAD, quasi-harmonic to first order, at constant pressure, on a structure that the potential relaxed and DFT didn't, at 300 K", "linear thermal expansion: PET-OMAD, quasi-harmonic to first order, on a structure that the potential relaxed and DFT didn't, at 300 K; a mean over directions"], "in_general": "The potential, not DFT, relaxes the crystal, whose phonons are calculated with it pulled and pushed. Grüneisen's relation gives the expansion, at the volume of 0 K. A potential's phonons can change erratically with strain. Which axis expands most is often wrong. The potential gives the forces and stresses. Our own scripts relax the crystal and take its compliance and force constants by finite differences, phonopy interpolates those, and the scripts sum over the modes.", "caveats": ["In our test PET-OMAD ranked the axes rightly for only 11 of 22 crystals. It leaves out electrons, spins, defects, melting and other changes of phase, and any anharmonicity beyond the modes' shift with strain.", "This first-order formula was chosen here over the full quasi-harmonic one because it matched measured expansions better, and this crystal may have been among those compared."]}, "caution": "Some of these results are doubtful; see the notes after them.", "values": {"mean_linear_thermal_expansion_at_300_K_by_a_learned_potential_in_10⁻⁶/K": 21.3, "mean_linear_thermal_expansion_from_300_to_1000_K_by_a_learned_potential_in_10⁻⁶/K": null, "mean_Grüneisen_parameter_at_300_K_by_a_learned_potential": 1.67, "thermal_pressure_coefficient_at_300_K_by_a_learned_potential_in_MPa/K": 3.58, "Reuss_bulk_modulus_at_300_K_by_a_learned_potential_in_GPa": "53.1 (and 58.3 at 0 K without vibrations)", "heat_capacity_at_constant_pressure_at_300_K_by_a_learned_potential_in_J/(K·mol_of_atoms)": 17.1, "thermal_expansion_along_a_at_300_K_by_a_learned_potential_in_10⁻⁶/K": 39.5, "thermal_expansion_along_b_at_300_K_by_a_learned_potential_in_10⁻⁶/K": 11.0, "thermal_expansion_along_c_at_300_K_by_a_learned_potential_in_10⁻⁶/K": 13.5}, "structure": {"cell": {"a": 5.992, "b": 5.115, "c": 8.43}, "sites": [["Sr", "4c", 0.2434, 0.25, 0.0837], ["C", "4c", 0.0868, 0.25, 0.7415], ["O", "4c", 0.0962, 0.25, 0.5892], ["O", "8d", 0.0874, 0.0321, 0.8183]], "relaxed_in": "r²SCAN", "starting_structure": "a measured one from the Crystallography Open Database"}, "notes_on_the_results": {"notes": ["Thermal expansion, quasi-harmonic to first order, in the learned potential PET-OMAD, which learned PBEsol. The potential itself relaxed the crystal, to 12.73 Å³ per atom, and every value here is for that structure, which DFT didn't relax. The phonons are on a dense mesh, with the crystal pulled and pushed a little. The axes are those of its cell in Pnma, with a = 5.96, b = 5.09 and c = 8.40 Å. The values along them are very unsure: the length of our pulls alone can part two equivalent directions by 10 × 10⁻⁶/K, as it did when hcp Zr was treated as orthorhombic. In our test PET-OMAD ranked the axes rightly for only 11 of 22 crystals. It leaves out electrons, spins, defects, melting and other changes of phase, and any anharmonicity beyond the modes' shift with strain.", "At 300 K the mean linear coefficient is 21.3 × 10⁻⁶/K: 39.5 along a, 11.0 along b and 13.5 along c. The mean coefficient is 13.8 at 100 K, 19.7 at 200 K, 22.1 at 400 K and 22.5 at 500 K. By 700 K its length along an axis has changed by over 1.7%, beyond which this first-order theory isn't trusted. At face value, and if the crystal stays solid, it gives an average of 22.7 from 300 to 1000 K, which isn't counted as a result. The modes and the stiffness are kept as at 0 K, so a real crystal's coefficient usually rises further when hot.", "At 300 K the coefficient is the mean Grüneisen parameter, 1.67, times the heat capacity, 2.14 J/(K cm³), over three times the bulk modulus, 55.9 GPa by Reuss's bound, all at the volume that zero-point motion gives at 0 K. The first two multiply to the thermal pressure coefficient, by which the pressure rises at fixed volume: 3.58 MPa/K.", "The lowest third of the modes, at 126 cm⁻¹ on average and with 51% of their kinetic energy on Sr, have a Grüneisen parameter of 1.80, and add 11.1 × 10⁻⁶/K to the mean coefficient. For the middle third (303 cm⁻¹, 83% on O) those are 1.90 and 10.0, and for the highest (1083 cm⁻¹, 54% on O) 0.15 and 0.2.", "If the cell were held, the thermal pressure would grow by 3.67 along a, 3.46 along b and 3.45 along c, in MPa/K. The compliances that turn that into strain, at the volume of 0 K, are S₁₁ = 18.1, S₂₂ = 8.75, S₃₃ = 13.7, S₁₂ = −1.89, S₁₃ = −5.84 and S₂₃ = −3.60 per TPa.", "Zero-point motion changes the static crystal's volume by +1.09%, and warming to 300 K by a further +1.32%. That takes the bulk modulus from the static crystal's 58.3 GPa to 53.1. The heat capacity at 300 K is 16.6 J/(K·mol of atoms) at constant volume, and 17.1 at constant pressure."], "on_the_method": {"caveats": ["The phonons are on a dense mesh, with the crystal pulled and pushed a little. The axes are those of its cell in Pnma, with a = 5.96, b = 5.09 and c = 8.40 Å. The values along them are very unsure: the length of our pulls alone can part two equivalent directions by 10 × 10⁻⁶/K, as it did when hcp Zr was treated as orthorhombic."]}}, "run_times": {"this_calculation": ["The learned potential PET-OMAD, relaxation (20 atoms): 12 s on 4 vCPUs (Intel Xeon).", "The learned potential PET-OMAD, relaxation, and quasi-harmonic phonons in supercells (20-atom unit cell): 4.0 min on 4 vCPUs (Intel Xeon).", "Together these used 17 vCPU-minutes."]}}